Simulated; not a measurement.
{"formula": "Na2CO3", "space_group": "P6_3/mmc", "property": "effective masses", "method": {"name": "r²SCAN without spin–orbit coupling or phonons, as the bare bands' conductivity masses, averaged over each edge's carriers at 300 K", "program": "The DFT code and BoltzTraP2 26.3.1", "known_error": "In our tests against HSE06 with spin–orbit coupling, r²SCAN's mean masses were 8% off for the electrons of 12 semiconductors and 13% off for the holes of nine, which were mostly too light."}, "notes": ["A carrier's mass is the harmonic mean over directions.", "The distance to the next band is the least at one k-point, among the states within 0.1 eV of the edge.", "The remaining notes are on the crystal's structure and ground state.", "A real form can lie above another if it is made at high pressure or temperature. DFT can also misrank two forms, as r²SCAN puts rutile above anatase, and hcp Co above bcc.", "The gap in r²SCAN is typically 20 to 30% too narrow, by our tests."], "values": {"electron_mass_mₑ": 0.61, "electron_masses_by_direction_mₑ": {"in the ab plane": 0.64, "along c": 0.57}, "electron_density_of_states_mass_mₑ": 0.61, "effective_density_of_conduction_states_at_300_K_per_cm3": 1.2e+19, "conduction_bottom_at": "Γ", "distance_to_the_next_conduction_band_eV": 1.41, "hole_mass_mₑ": 2.3, "hole_masses_by_direction_mₑ": {"in the ab plane": 1.6, "along c": 17}, "hole_density_of_states_mass_mₑ": 3.2, "effective_density_of_valence_states_at_300_K_per_cm3": 1.5e+20, "valence_top_at": "Γ", "distance_to_the_next_valence_band_eV": 0.0}, "structure": {"cell": {"a": 5.216, "c": 6.132}, "sites": [["Na", "2a", 0, 0, 0], ["Na", "2c", "1/3", "2/3", 0.25], ["C", "2d", "1/3", "2/3", 0.75], ["O", "6h", 0.809, 0.618, 0.25]], "relaxed_in": "r²SCAN", "starting_structure": "a calculated one from the Materials Project"}, "ground_state": {"method": "r²SCAN", "program": "dft", "energy_above_hull_meV_per_atom": 27, "magnetic_order": "none"}, "notes_on_the_results": {"notes": ["The remaining notes are on the crystal's structure and ground state.", "The crystal lies 27 meV per atom above another structure of this formula, one built by analogy with a form of K₂CO₃, in space group P2_1/c."]}, "run_times": {"this_property": ["r²SCAN single point with band energies, 3 runs (12 atoms, 100 k-points): from 6 s (bands at 28 k-points) to 10 s (bands at 68 k-points) on 4 vCPUs (AMD EPYC), summing to 25 s.", "r²SCAN single point with band energies, 2 runs (12 atoms, 100 k-points, bands at 320 k-points): 7 to 8 s each on 16 vCPUs (AMD EPYC).", "BoltzTraP2, band interpolation and Boltzmann transport (12 atoms, 3 bands, 108 irreducible k-points): 5 s on 4 vCPUs (AMD EPYC).", "Together these used 6.0 vCPU-minutes."]}}